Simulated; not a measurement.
{"formula": "Ru2Si", "space_group": "I4/mmm", "property": "orbital make-up of the electronic states", "method": {"name": "r²SCAN, with Löwdin's projections of the states", "program": "our DFT code", "known_error": "In our tests on 61 crystals, our DFT code and VASP agreed within 0.05 eV on a centre and 1 point on a share nine times in ten, but another choice of orbitals often changes a share by 10 to 60% of itself, and typically moves a centre by 0.1 eV, or by 0.3 for an early metal's d and 0.7 for a metal's p."}, "notes": ["Our DFT code projects the states on free atoms' orbitals, made orthogonal by Löwdin's method, and our own script averages over energy, so counts and shares are approximate.", "A shell's centre is the mean energy of the middle 80% of its filled states, over all its element's atoms, and its marks are the means around their 10% and 90% points. Its count includes its share of the bonds, so a formally empty shell has one too.", "Energies are from the Fermi level, and states are counted down to −12 eV, or −17 for Si 3p. A shell may have gaps between its marks, so its centre is a mean and needn't be a level. Weight in a distant band can pull a mark far out, and the centre too.", "Densities of states are of both spins, and are converged to about 5%, except beside narrow peaks and in dips. Those at the Fermi level are averaged over about 0.1 eV, so beside a steep edge they take in its tail.", "The rest of the states lies in shells that aren't named, such as most elements' outer s, or in no orbital, as between the atoms. Most metals' empty p shells aren't projected on, so their neighbours' counts and shares take in part of that weight."], "caution": "The crystal's structure or ground state is in some doubt; see the notes after the results.", "values": {"filled_shells": {"Ru 4d": {"electrons_per_atom": 7.4, "centre_eV": -3.15, "lower_mark_eV": -6.1, "upper_mark_eV": -0.8}, "Si 3p": {"electrons_per_atom": 2.6, "centre_eV": -5.16, "lower_mark_eV": -8.4, "upper_mark_eV": -1.8}}, "states_at_the_fermi_level_per_eV_per_atom": 0.84, "mean_states_per_eV_per_atom_in_ranges_from_the_fermi_level": {"−1.5 to 0 eV": 0.68, "−0.3 to 0 eV": 0.77, "0 to 0.3 eV": 0.88, "0 to 1.5 eV": 0.67}, "shares_at_the_fermi_level_percent": {"Ru 4d": 91, "Si 3p": 4, "the rest": 5}, "states_at_the_fermi_level_per_eV_per_atom_of_its_element": {"Ru 4d": 1.14, "Si 3p": 0.11}}, "structure": {"cell": {"a": 2.866, "c": 9.383}, "sites": [["Ru", "4e", 0, 0, 0.3507], ["Si", "2a", 0, 0, 0]], "relaxed_in": "r²SCAN", "starting_structure": "a calculated one from the Alexandria database"}, "ground_state": {"method": "r²SCAN", "program": "our DFT code", "energy_above_hull_meV_per_atom": 69, "magnetic_order": "none"}, "notes_on_the_results": {"notes": ["Within 1.5 eV of the Fermi level the density of states, per eV and atom and averaged over about 0.1 eV, is highest (0.94) at +0.30 eV. Within 1.5 eV of the Fermi level it is lowest (0.45) at the upper end of that range.", "The remaining notes are on the crystal's structure and ground state.", "Another structure of this formula, one from the Materials Project in space group Pnma, lies 29 meV per atom below the crystal."]}, "run_times": {"this_property": ["Our DFT code, r²SCAN single point with density of states (3 atoms, 13×13×13 k-mesh, 24×24×24 k-mesh for the density of states): 29 s on 4 vCPUs (Intel Xeon)."]}}